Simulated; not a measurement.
{"formula": "MnFe3B4", "space_group": "Pmm2", "property": "magnetocrystalline anisotropy and orbital moments", "method": {"name": "r²SCAN with spin–orbit coupling, in the projected form, by second variation, summed by tetrahedra", "program": "dft", "known_error": "On 20 ferromagnetic metals in our tests, given their measured structures and orders, it had the measured easy direction for 16 and the anisotropy constant within a factor of two for 10, but another order can reverse its sign. r²SCAN has no unique form for spins that can tilt. On 60 random magnets with small cells, in the DFT code but with smearing, older PAW data and coarser k-meshes, the spin–orbit part in its multicollinear form, which we trust less, differed from the projected form's by a median of 21%, and had the other sign for 6. In the projected form, second variation came within 10% of self-consistent runs for 56 of the 58 of those that had both."}, "notes": ["The anisotropy field is 2K/M, the magnetic hardness is √(K/μ₀M²), and the bound on the energy product is for a coercivity as large as that field.", "The anisotropy is for 0 K, and includes the dipolar energy. We haven't tested the orbital moments against measurements.", "An element's sites are numbered as they come in the structure.", "The remaining notes are on the crystal's structure and ground state.", "r²SCAN puts the magnetic metals Cr, Fe and Co too low in energy beside many of their compounds, so one that has been made can seem unstable, most of all where that element is among its competing phases.", "r²SCAN can give a metal moments that are too large, or that the real one lacks, and can choose the wrong order."], "values": {"anisotropy_constant_MJ_per_m3": 0.36, "anisotropy_energy_meV_per_magnetic_atom": 0.037, "easy_axis": "a", "hard_axis": "b", "direction_is_clear_of_the_k_point_error": true, "anisotropy_field_T": 0.62, "magnetic_hardness_parameter": 0.46, "bound_on_the_energy_product_kJ_per_m3": 422, "spin_magnetisation_T": 1.48, "orbital_moments_μB": {"spins along a": {"Mn": 0.014, "Fe1": 0.027, "Fe2": 0.032, "Fe3": 0.025, "B1": -0.001, "B2": -0.001, "B3": -0.002}, "spins along c": {"Mn": 0.015, "Fe1": 0.025, "Fe2": 0.031, "Fe3": 0.026, "B1": -0.003, "B2": -0.003, "B3": -0.003}}}, "structure": {"cell": {"a": 2.926, "b": 2.935, "c": 7.627}, "sites": [["Mn", "1a", 0, 0, 0], ["Fe", "1b", 0, 0.5, 0.4998], ["Fe", "1c", 0.5, 0, 0.2937], ["Fe", "1d", 0.5, 0.5, 0.7914], ["B", "1a", 0, 0, 0.7121], ["B", "1b", 0, 0.5, 0.2133], ["B", "1c", 0.5, 0, 0.5802], ["B", "1d", 0.5, 0.5, 0.0807]], "relaxed_in": "r²SCAN", "starting_structure": "a guess, made by putting other elements into another crystal's structure, and relaxing or resizing it with learned potentials"}, "ground_state": {"method": "r²SCAN", "program": "dft", "energy_above_hull_meV_per_atom": 2, "magnetic_order": "ferromagnetic"}, "notes_on_the_results": {"notes": ["Spin–orbit coupling is added to the collinear state by second variation. In r²SCAN the spin moments within atomic spheres are Mn 2.43, Fe1 2.05, Fe2 2.07, Fe3 1.99, B1 −0.05, B2 −0.07, B3 −0.05, B4 −0.09 μB. The magnetic atoms are taken to be those of Mn, Fe1, Fe2 and Fe3.", "The easiest direction is a. Spins along c cost 0.0372 meV per magnetic atom more, and along b, the hardest, 0.0392. The barrier between the first two is K = 0.364 MJ/m³, to within about 0.045 from the k-points and how they are summed.", "In meV per magnetic atom, the energy along c less that along a is made of +0.0382 from spin–orbit coupling in second variation with smearing, −0.0031 from removing the smearing and +0.0022 from the dipolar fields between the atoms (without a sample's shape). Half the change in each element's spin–orbit energy is Mn +0.0094, Fe +0.0286, B +0.0001. That splits what two elements cause together equally between them, and would add up to the first part if second order were exact.", "Orbital moments are means over a site's atoms, projected on orthogonalised (Löwdin) atomic orbitals, in second variation, and positive where parallel to the atom's spin.", "The dipolar part is summed over the spin density of the run without spin–orbit coupling. It leaves out each atom's field on itself, taking an atom to be all the points that lie nearest to it. With touching spheres as the atoms, it would be +0.0027 meV per magnetic atom, in place of +0.0022.", "In its projected form, r²SCAN sees the spin density only along the direction that is being tested, so a tilt of the spins away from that direction has no exchange field.", "The finest k-mesh has 6,760 points. The directions' energies are summed on it by tetrahedra, which have no smearing but converge more slowly with the k-mesh. The density, the spin and orbital moments and the elements' shares have a Gaussian smearing of 0.1 eV. The PAW data and the cutoff, of 561 eV, are the defaults of the DFT code."]}, "run_times": {"this_property": ["r²SCAN single point (8 atoms, 845 k-points, spin-polarised): 31 s on 4 vCPUs (Intel Xeon).", "NumPy and SciPy, dipolar sum over the spin density: 3 s on 4 vCPUs (Intel Xeon).", "r²SCAN single point with force-theorem magnetic anisotropy, continued from the converged state (8 atoms, 845 k-points, 6,760-point k-mesh for the non-self-consistent bands, spin-polarised): 6.0 min on 4 vCPUs (Intel Xeon).", "Together these used 26 vCPU-minutes."]}}